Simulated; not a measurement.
{"formula": "Zn2Ga2Sn", "space_group": "I4/mmm", "property": "relaxed structure and formation energy", "method": {"name": "r²SCAN", "program": "dft", "known_error": "On alloys and other crystals with few anions or none in our tests, it missed measured formation enthalpies by 0.05 eV per atom and volumes by 1.5% on average. Its competing phases and elements may have used any of our builds. Put on one zero, their energies agreed within 0.13 meV per atom in nine of ten, but about one magnetic run in fifty ended in another state."}, "notes": ["A learned potential took the relaxation's first steps, and DFT finished it. No distortion of lower symmetry was looked for, except any that an order of spins or orbitals brings, so the crystal may be unstable against one.", "The values with spin–orbit coupling rest on a further run, with no atom moved. All the others leave it out.", "The hull is built from a list of measured and predicted phases of these elements, in the same method. Most of those were relaxed by a learned potential and then loosely by DFT, which in a few left the potential's cell as it was.", "The states at the Fermi level are averaged over about 0.1 eV.", "The formation energy is relative to hcp Zn, α-Ga and grey Sn.", "Our list of phases has no other structure of this formula, so none was compared.", "r²SCAN puts grey tin, the reference for Sn, about 0.1 eV per atom too far below white tin, the metal (against the real difference in Mehl et al., arXiv:2010.07168). So a metal's formation energy can be about 0.1 eV too high for each Sn atom, as our fit to measured intermetallics also finds, with a wide scatter. That changes its energy above the hull only where elemental Sn is a competing phase."], "values": {"formation_energy_eV_per_atom": 0.117, "energy_above_hull_meV_per_atom": 117, "cohesive_energy_eV_per_atom": 2.26, "band_gap_eV": 0.0, "states_at_fermi_level_per_eV_per_atom": 0.36, "unenhanced_sommerfeld_coefficient_mJ_per_K2_per_mol_of_atoms": 0.84, "density_g_per_cm3": 6.89, "volume_Å3_per_atom": 18.75, "magnetic_order": "none", "formation_energy_with_spin_orbit_eV_per_atom": 0.119, "band_gap_with_spin_orbit_eV": 0.0, "states_at_fermi_level_with_spin_orbit_per_eV_per_atom": 0.36, "dimensions_of_bonding": 3, "is_polar": false, "nearest_neighbours_Å": {"Zn–Zn": 2.44, "Zn–Ga": 2.63, "Zn–Sn": 3.09}, "neighbours": {"Zn": "1 Zn at 2.44 Å, 4 Ga at 2.63 Å and 4 Sn at 3.09 Å", "Ga": "4 Zn at 2.63 Å and 4 Ga at 2.83 Å", "Sn": "8 Zn at 3.09 Å"}, "shortest_distances_of_other_pairs_Å": {"Ga–Sn": 3.54}, "lowest_mixture_of_other_formulas": [{"formula": "Ga", "share_of_atoms": 0.4}, {"formula": "Zn", "share_of_atoms": 0.4}, {"formula": "Sn", "share_of_atoms": 0.2}], "energy_above_that_mixture_meV_per_atom": 117}, "structure": {"cell": {"a": 4.008, "c": 11.667}, "sites": [["Zn", "4e", 0, 0, 0.3953], ["Ga", "4d", 0, 0.5, 0.25], ["Sn", "2a", 0, 0, 0]], "relaxed_in": "r²SCAN", "before_relaxation": {"source": "a calculated one from the Alexandria database", "space_group": "I4/mmm", "cell": {"a": 4.068, "c": 11.838}, "sites": [["Zn", "4e", 0, 0, 0.3955], ["Ga", "4d", 0, 0.5, 0.25], ["Sn", "2a", 0, 0, 0]]}}, "notes_on_the_results": {"notes": ["No lower state came from starting with parallel or opposed spins."]}, "run_times": {"relaxation_and_ground_state": ["The learned potential PET-MAD, first guess at the structure, which DFT may not use (5 atoms): 14 s on 4 vCPUs (AMD EPYC).", "r²SCAN single point, 9 runs: from 5 s (5 atoms, 400 k-points, light settings) to 15 s (10 atoms, 200 k-points, spin-polarised, light settings) on 4 vCPUs (AMD EPYC), summing to 69 s.", "r²SCAN single point (10 atoms, 288 k-points, spin-polarised, light settings): 9 s on 16 vCPUs (AMD EPYC).", "r²SCAN relaxation, 3 runs (5 atoms): from 10 s (400 k-points, 4 steps) to 23 s (972 k-points, 8 steps) on 4 vCPUs (AMD EPYC), summing to 44 s.", "r²SCAN single point with band energies (5 atoms, 512 k-points, bands at 187 k-points): 12 s on 4 vCPUs (AMD EPYC).", "r²SCAN single point with density of states (5 atoms, 243 k-points, 1,944-point k-mesh for the density of states): 10 s on 4 vCPUs (AMD EPYC).", "r²SCAN+SOC single point with density of states (5 atoms, 243 k-points, 1,944-point k-mesh for the density of states): 9 s on 16 vCPUs (AMD EPYC).", "Together these used 15 vCPU-minutes."]}}